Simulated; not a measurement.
{"formula": "MnV2O4", "space_group": "Fd-3m", "property": "relaxed structure and ground state", "method": {"name": "RPBE", "program": "dft", "in_general": "The crystal is relaxed with density functional theory in a plane-wave PAW code, using RPBE, a GGA functional, with spin. DFT starts from a learned potential's guess (PET-MAD or PET-OMat) where that lies near the starting structure, and from the starting structure too where the guess goes far. A few collinear magnetic orders are tried wherever a moment survives, and the relaxation keeps the starting symmetry unless such an order lowers it. All this is at 0 K, for perfectly ordered crystals, without zero-point energy, spin–orbit coupling, a Hubbard U or long-range dispersion forces.", "caveats": ["The ground state's runs didn't search the filling of the open d or f shell, so a state of lower energy, perhaps with a gap, may have been missed."]}, "caution": "Some of these results are doubtful; see the notes after them.", "values": {"volume_Å3_per_atom": 11.24, "density_g_per_cm3": 4.66, "formation_energy_eV_per_atom": -1.921, "band_gap_eV": 0.0, "magnetic_order": "ferrimagnetic", "net_spin_moment_μB_per_formula_unit": 1.0, "largest_atomic_spin_moment_μB": 3.8}, "structure": {"origin_choice": 2, "cell": {"a": 8.571}, "sites": [["Mn", "8a", 0.125, 0.125, 0.125], ["V", "16d", 0.5, 0.5, 0.5], ["O", "32e", 0.2618, 0.2618, 0.2618]], "relaxed_in": "RPBE", "starting_structure": "a measured one from the Crystallography Open Database", "before_relaxation": {"space_group": "Fd-3m", "origin_choice": 2, "cell": {"a": 8.52}, "sites": [["Mn", "8a", 0.125, 0.125, 0.125], ["V", "16d", 0.5, 0.5, 0.5], ["O", "32e", 0.2633, 0.2633, 0.2633]]}}, "measured": ["Measured at an unlisted temperature: a = 8.520 Å (Comptes Rendus Hebdomadaires des Seances de l'Academie des Sciences 255, 2244, 1962; COD 9014940). The relaxed volume is 1.8% larger. In the measured cell, the relaxed fractional coordinates put every atom within 0.03 Å of its measured place."], "notes_on_the_results": {"notes": ["Relaxed MnV₂O₄: space group Fd-3m, 14 atoms in the primitive cell, 11.24 Å³ per atom, 4.66 g/cm³", "Neighbours: Mn has 4 O at 2.03 Å [MnO₄ tetrahedron]. V has 6 O at 2.05 Å [VO₆ octahedron, angles 84 to 96°]. O has 1 Mn at 2.03 Å and 3 V at 2.05 Å. The shortest V–V distance is 3.03 Å, Mn–V 3.55 Å and Mn–Mn 3.71 Å.", "Formation energy: −1.921 eV per atom, from α-Mn (space group I-43m, taken as ferrimagnetic, unlike the real metal), bcc V (space group Im-3m) and O₂ molecules.", "Magnetism: ferrimagnetic, with a net moment of 1.00 μB per formula unit (μ₀M = 0.148 T). Spins are parallel out to 3.03 Å, and opposed in all of the Mn–V pairs at 3.55 Å and in none of the Mn–Mn pairs at 3.71 Å. The moments within atomic spheres, whose radii are about 0.4 of each atom's shortest bond and so grow with it, are Mn 3.80, V −1.43, O 0.04 μB.", "This is the lowest state found from 19 collinear starts. On the structure relaxed from parallel spins, rougher runs with fewer k-points give the states these energies in meV per Mn or V atom, by the share of pairs that are opposed: this order (none of V–V at 3.05 Å, all of Mn–V at 3.57 Å and none of Mn–Mn at 3.73 Å), −78; half of V–V at 3.05 Å, 3/4 of Mn–V at 3.57 Å and none of Mn–Mn at 3.73 Å, −58; 2/3 of V–V at 3.05 Å, half of Mn–V at 3.57 Å and none of Mn–Mn at 3.73 Å, −50; parallel, 0. With each relaxed and with the full k-points, this state lies 82 meV per Mn or V atom below parallel spins. The list leaves out further states, from −49 up.", "The V ions lie on a symmetry axis with their d level partly filled. Uniform strains that split it led to no clearly lower state, but no run started from a Jahn–Teller distortion that alternates from ion to ion. So RPBE could have missed a gap that needs such a distortion, or an order of the orbitals or charges.", "Band gap (RPBE): none, so it is a metal. The density of states at the Fermi level, averaged over about 0.1 eV, is 0.59 per eV per atom. Its spin polarisation is 100%, in favour of the minority spin. It is a half-metal: the majority spin has a gap of 1.15 eV, with the Fermi level 0.83 eV above the gap's lower edge."]}, "run_times": {"this_calculation": ["RPBE single point, 28 runs (spin-polarised): from 4 s (14 atoms, 4×4×4 k-mesh) to 30 s (28 atoms, 64 k-points, light settings) on 4 vCPUs, summing to 4.3 min.", "RPBE single point (28 atoms, 64 k-points, spin-polarised, light settings): 11 s on 16 vCPUs (AMD EPYC).", "RPBE relaxation, 2 runs (14 atoms, 6×6×6 k-mesh, spin-polarised, 5 steps): 12 to 16 s each on 4 vCPUs (Intel Xeon).", "RPBE single point with band energies (14 atoms, 8×8×8 k-mesh, bands at 68 k-points, spin-polarised): 11 s on 16 vCPUs (AMD EPYC).", "RPBE single point with band energies (14 atoms, 8×8×8 k-mesh, bands at 2 k-points, spin-polarised): 16 s on 4 vCPUs (Intel Xeon).", "Together these used 26 vCPU-minutes."]}}